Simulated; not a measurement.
{"formula": "Cu4(NH3)(CN2)2", "space_group": "P6_3mc", "property": "band gap under pressure", "method": {"name": "r²SCAN, from cells of slightly less and more volume with the shape and atoms relaxed, at 0 K", "program": "dft", "known_error": "In our tests of r²SCAN on nine mostly stiff crystals without moments, the gap's dE/d ln V was on average 1.0 eV from the measured one and its dE/dP 7 meV per GPa, though a soft crystal's error per GPa can be many times that."}, "notes": ["The remaining notes are on the crystal's structure and ground state.", "The gap in r²SCAN is typically 20 to 30% too narrow, by our tests."], "structure": {"cell": {"a": 5.616, "c": 10.948}, "sites": [["Cu", "2b", "1/3", "2/3", 0], ["Cu", "6c", 0.1678, 0.8322, 0.4826], ["C", "2a", 0, 0, 0.1874], ["C", "2b", "1/3", "2/3", 0.2758], ["N", "2a", 0, 0, 0.0704], ["N", "2a", 0, 0, 0.296], ["N", "2b", "1/3", "2/3", 0.1681], ["N", "2b", "1/3", "2/3", 0.3927], ["N", "2b", "1/3", "2/3", 0.8228], ["H", "6c", 0.2355, 0.7645, 0.7893]], "relaxed_in": "r²SCAN", "starting_structure": "a calculated one from the Open Quantum Materials Database"}, "values": {"gap_slope_with_pressure_meV_per_GPa": -53.9, "gap_slope_with_log_volume_eV": 2.37, "least_direct_gap_slope_with_log_volume_eV": 2.73, "hydrostatic_bulk_modulus_GPa": 44.0}, "ground_state": {"method": "r²SCAN", "program": "dft", "energy_above_hull_meV_per_atom": 180, "band_gap_eV": 2.1, "magnetic_order": "none"}, "notes_on_the_results": {"notes": ["With 2% less and more volume (steps of 0.02 in ln V), and the shape and atoms relaxed, the pressure changes by +0.93 and −0.83 GPa, which is a bulk modulus of 44.0 GPa. Each 1% of volume changes a by 0.42% and c by 0.16%.", "The r²SCAN gap changes by −47 meV when squeezed and by +47 meV when stretched, so dE/d ln V is 2.37 eV and dE/dP is −53.9 meV per GPa.", "The least direct gap changes by −55 meV when squeezed and by +54 meV when stretched, so its dE/d ln V is 2.73 eV and its dE/dP is −61.9 meV per GPa."]}, "run_times": {"this_property": ["r²SCAN relaxation in a fixed cell, 5 runs (28 atoms, 196 k-points): from 16 s (2 steps) to 32 s (5 steps) on 16 vCPUs (AMD EPYC), summing to 2.1 min.", "r²SCAN single point with band energies, 3 runs (28 atoms, 48 k-points, bands at 37 k-points): 9 to 14 s each on 16 vCPUs (AMD EPYC), summing to 35 s.", "Together these used 43 vCPU-minutes."]}}